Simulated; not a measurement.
{"formula": "CuHPO4", "space_group": "R-3", "property": "a calculation that gave no result", "of": {"calculation": "magnetocrystalline anisotropy", "settings": {"functional": "r2SCAN", "self-consistent": false}}, "method": {"name": "magnetocrystalline anisotropy, for the crystal as relaxed in r²SCAN+U (U = 3 eV on Cu)", "program": "dft"}, "notes": ["The remaining notes are on the crystal's structure and ground state.", "In our tests on ten oxides and oxychlorides of divalent Cu, the gap in r²SCAN with a U missed measured ones by 0.4 eV on average, and was from 1.0 too narrow to 0.4 too wide.", "r²SCAN+U can choose the wrong magnetic order, or give one to a crystal that really has none."], "caution": "The crystal's structure or ground state is in some doubt; see the notes after the results.", "structure": {"cell": {"a": 16.04, "c": 6.677}, "sites": [["Cu", "18f", 0.0111, 0.2636, 0.1779], ["H", "18f", 0.0243, 0.8584, 0.2952], ["P", "18f", 0.0661, 0.4996, 0.2494], ["O", "18f", 0.0079, 0.6061, 0.7202], ["O", "18f", 0.0246, 0.5647, 0.3097], ["O", "18f", 0.046, 0.1781, 0.7256], ["O", "18f", 0.0846, 0.2338, 0.3638]], "relaxed_in": "r²SCAN+U (U = 3 eV on Cu)", "starting_structure": "a measured one from the Crystallography Open Database"}, "ground_state": {"method": "r²SCAN+U", "program": "dft", "energy_above_hull_meV_per_atom": 0, "magnetic_order": "ferrimagnetic", "kind_of_order_is_decided_in_this_method": false}, "notes_on_the_results": {"notes": ["The anisotropy is not settled, since second variation couldn't be solved, and self-consistent runs alone aren't made for an order of so low a symmetry. The finest k-mesh has 28 points, with a smearing of 0.05 eV.", "The remaining notes are on the crystal's structure and ground state.", "The magnetic order is undecided, since the lowest states are too close to rank with confidence."]}, "run_times": {"this_calculation": ["r²SCAN single point with force-theorem magnetic anisotropy, stopped by an error (42 atoms, 28 k-points, spin-polarised): 4.7 min on 16 vCPUs (AMD EPYC).", "r²SCAN single point (42 atoms, 28 k-points, spin-polarised): 1.8 min on 16 vCPUs (AMD EPYC).", "pymatgen, Ewald sums of magnetic dipoles: 2 s on 4 vCPUs (AMD EPYC).", "Together these used 1.7 vCPU-hours."]}}